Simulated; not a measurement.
{"formula": "NaLuPd6O8", "space_group": "Pm-3", "property": "dilute substitutional solute", "of": {"solute": "Si"}, "method": {"name": "r²SCAN supercell, relaxed in a fixed cell and corrected for its strain", "program": "dft", "known_error": "In pure non-magnetic metals, plain r²SCAN missed 22 measured heats of solution by 0.13 eV on average and up to 0.5, 32 changes of volume by 0.6 Å³ and up to 3.8, with transition metals' the worst, and 18 bindings with a vacancy by 0.07 eV and up to 0.2, and all three heats at saturation were 0.3 to 0.7 eV too high; no compound was checked."}, "notes": ["One atom of Si took the place of one of Pd or Lu or Na or O in a supercell of 64 atoms that repeats every 9.9 Å, and the atoms were relaxed in the fixed cell. Each of four unlike sites was calculated."], "caution": "Some of these results are doubtful; see the notes after them.", "structure": {"cell": {"a": 5.743}, "sites": [["Na", "1a", 0, 0, 0], ["Lu", "1b", 0.5, 0.5, 0.5], ["Pd", "6f", 0.2501, 0, 0.5], ["O", "8i", 0.2615, 0.2615, 0.2615]], "relaxed_in": "r²SCAN", "starting_structure": "a calculated one from the Materials Project"}, "values": {"replaces": "Pd", "heat_of_solution_from_its_element_eV": -2.64, "chemical_potential_of_the_replaced_atom_for_that_heat_from_its_element_eV": -0.17, "heat_of_solution_at_saturation_eV": 4.59, "change_of_volume_Å3_per_solute_atom": -3.7}, "ground_state": {"method": "r²SCAN", "program": "dft", "energy_above_hull_meV_per_atom": 0, "magnetic_order": "none"}, "notes_on_the_results": {"notes": ["Its heat of solution on Pd is −2.64 eV, counted from Si (space group Fd-3m), so dissolving it gives off heat. That is for the growth of the host that favours the solute most, with a chemical potential, counted from the element at 0 K, of −0.17 eV for Pd, in equilibrium with O₂ gas at 1000 K and 1 bar, solid Lu₂O₃ from the Materials Project and solid NaPd₃O₄ from the Materials Project. The heat would be −1.91 eV on Lu, 0.66 eV on Na and 2.56 eV on O, in the growth that favours each. So those differences needn't be site preferences. The Si prefers the site of Pd to that of Lu by 1.02 eV where the host is grown poorest in Pd, the site of Pd to that of Lu by 0.64 eV where it is poorest in Lu, the site of Pd to that of Lu by 0.93 eV where it is poorest in Na, and the site of Pd to that of Lu by 1.16 eV where it is poorest in O. At saturation the heat on Pd is 4.59 eV, with chemical potentials, counted from the elements at 0 K, of −7.07 eV for Si and 0.00 eV for Pd, in equilibrium with elemental Pd, solid PdO from the Materials Project and solid NaLuSiO₄ (structure by analogy). That heat depends on how stable solid NaLuSiO₄ really is, for which only a predicted structure was used. The higher the heat at saturation, the less dissolves.", "With the Si on Pd, relaxing moves the nearest atoms: 4 O by 0.27 Å inwards. The Si ends 0.08 Å off the site, and as nearest neighbours has 4 O at 1.77 Å. By the cell's stress and the host's bulk modulus, each atom of Si would shrink the crystal by 3.7 Å³, or 31% of a mean atom's volume. This state has no moments, and no run started with one on the solute.", "On Lu the Si would change the volume by −0.5 Å³, ends 0.70 Å off the site, and has 5 O at 1.70 to 1.86 Å. On Na it would change the volume by +7.1 Å³, ends 0.69 Å off the site, and has 2 O at 1.81 Å. On O it would change the volume by +15.0 Å³, and has 3 Pd at 2.12 Å, 1 Na at 2.68 Å and 1 Lu at 2.88 Å.", "No site between the atoms was calculated. Each cell was relaxed again after the Si had been pushed 0.3 Å off its place, so that no symmetry could hold it. That lowered the cell's energy by 1.31 eV for the lone Si on Lu and 1.01 eV for the lone Si on Na, and the results above are for those forms. A lower form may still have been missed. Zero-point motion and the entropy of vibrations are left out.", "Only the neutral solute was calculated. The host's bands only touch or overlap slightly, so the real crystal may have a gap, and a charged solute may then cost less.", "The remaining notes are on the crystal's structure and ground state.", "The ground state's bands, in r²SCAN, touch or overlap only slightly, and that functional can close a real gap."]}, "run_times": {"this_property": ["Choice of a supercell: 3 s on 16 vCPUs (AMD EPYC).", "r²SCAN single point, 15 runs: from 11 s (16 atoms, 864 k-points) to 16 min (64 atoms, 6×6×6 k-mesh) on 16 vCPUs (Intel Xeon), summing to 46 min.", "r²SCAN relaxation in a fixed cell, 14 runs (64 atoms, 3×3×3 k-mesh): from 15 s (4 steps) to 4.2 min (10 steps) on 16 vCPUs (Intel Xeon), summing to 21 min.", "Together these used 18 vCPU-hours.", "Its runs, timed or not, include those on the perfect crystal, but not any shared ones behind its elements' energies and its competing phases."]}}